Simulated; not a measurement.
{"formula": "Cr5Rh6Ga", "space_group": "Immm", "property": "relaxed structure and formation energy", "method": {"name": "r²SCAN", "program": "dft", "known_error": "On magnetic metals in our tests, it missed measured formation enthalpies by 0.08 eV per atom and volumes by 2% on average. Its competing phases and elements may have used any of our builds. Put on one zero, their energies agreed within 0.13 meV per atom in nine of ten, but about one magnetic run in fifty ended in another state."}, "notes": ["A learned potential took the relaxation's first steps, and DFT finished it. No distortion of lower symmetry was looked for, except any that an order of spins or orbitals brings, so the crystal may be unstable against one.", "In our tests the cohesive energies of 22 transition metals missed by 0.4 eV per atom on average, and a compound carries its elements' errors in proportion.", "The states at the Fermi level are averaged over about 0.1 eV.", "A label such as Cr1 counts that element's sites, in the structure's order.", "The formation energy is relative to antiferromagnetic bcc Cr, fcc Rh and α-Ga.", "Our list of phases has no other structure of this formula, so none was compared.", "r²SCAN puts the magnetic metals Cr, Fe and Co too low in energy beside many of their compounds, so one that has been made can seem unstable, most of all where that element is among its competing phases. In our tests, the formation energies of CoSb, Co₂P, Zr₂Co, HfCo₂, FeGe, FeSi and Cr₃Si lay about 0.1 to 0.2 eV per atom above measured ones, but those of Pt's alloys with Cr or Fe (CrPt₃, FePt, FePt₃ and Fe₃Pt) lay about as far below.", "r²SCAN can give a metal moments that are too large, or that the real one lacks, and can choose the wrong order.", "r²SCAN's large moments on Cr made several metals' volumes over 5% too large in our tests."], "values": {"formation_energy_eV_per_atom": -0.249, "energy_above_hull_meV_per_atom": 21, "cohesive_energy_eV_per_atom": 4.66, "band_gap_eV": 0.0, "states_at_fermi_level_per_eV_per_atom": 0.77, "unenhanced_sommerfeld_coefficient_mJ_per_K2_per_mol_of_atoms": 1.81, "density_g_per_cm3": 9.63, "volume_Å3_per_atom": 13.6, "magnetic_order": "antiferromagnetic", "kind_of_order_is_decided_in_this_method": true, "net_moment_μB_per_formula_unit": 0.0, "dimensions_of_bonding": 3, "is_polar": false, "nearest_neighbours_Å": {"Rh–Ga": 2.57, "Cr–Rh": 2.59}, "neighbours": {"Cr1": "8 Rh (4 at 2.67 and 4 at 2.72 Å) and 4 Cr at 2.71 Å [cuboctahedron]", "Cr2": "8 Rh (2 at 2.59, 4 at 2.61 and 2 at 2.66 Å), 2 Cr at 2.75 Å and 2 Ga at 2.86 Å [cuboctahedron]", "Cr3": "8 Rh (2 at 2.65 and 6 at 2.68 Å) and 4 Cr (2 at 2.71 and 2 at 2.75 Å) [cuboctahedron]", "Rh1": "2 Ga at 2.57 Å, 6 Cr (2 at 2.65, 2 at 2.66 and 2 at 2.72 Å) and 4 Rh at 2.77 Å [cuboctahedron]", "Rh2": "7 Cr at 2.59 to 2.68 Å, 1 Ga at 2.60 Å and 4 Rh (2 at 2.77 and 2 at 2.78 Å) [cuboctahedron]", "Ga": "8 Rh (4 at 2.57 and 4 at 2.60 Å) and 4 Cr at 2.86 Å [cuboctahedron]"}, "shortest_distances_of_other_pairs_Å": {"Ga–Ga": 3.92}, "lowest_mixture_of_other_formulas": [{"formula": "CrRh", "space_group": "Pmma", "share_of_atoms": 0.667, "formation_energy_eV_per_atom": -0.159, "structure_is_by_analogy": true}, {"formula": "Rh2CrGa", "space_group": "Fm-3m", "share_of_atoms": 0.333, "formation_energy_eV_per_atom": -0.492, "structure_is_from": "the Materials Project"}], "energy_above_that_mixture_meV_per_atom": 21}, "structure": {"cell": {"a": 3.92, "b": 7.09, "c": 11.748}, "sites": [["Cr", "2a", 0, 0, 0], ["Cr", "4i", 0, 0, 0.3224], ["Cr", "4j", 0.5, 0, 0.1588], ["Rh", "4h", 0, 0.2338, 0.5], ["Rh", "8l", 0, 0.2574, 0.1664], ["Ga", "2d", 0.5, 0, 0.5]], "relaxed_in": "r²SCAN", "before_relaxation": {"source": "a calculated one from the Alexandria database", "space_group": "Immm", "cell": {"a": 3.871, "b": 7.21, "c": 11.642}, "sites": [["Cr", "2a", 0, 0, 0], ["Cr", "4i", 0, 0, 0.3165], ["Cr", "4j", 0.5, 0, 0.1567], ["Rh", "4h", 0, 0.2373, 0.5], ["Rh", "8l", 0, 0.2557, 0.1681], ["Ga", "2d", 0.5, 0, 0.5]]}}, "notes_on_the_results": {"notes": ["The hull is built from a list of measured and predicted phases of these elements, in the same method. Most of those were relaxed by a learned potential and then loosely by DFT, which in a few left the potential's cell as it was. Where a further search of such a phase's structure and magnetic order ended lower and lowers the hull, that result counts."]}, "run_times": {"relaxation_and_ground_state": ["The learned potential PET-OMat, first guess at the structure, which DFT may not use (12 atoms): 9 s on 4 vCPUs (Intel Xeon).", "r²SCAN single point, 21 runs: from 12 s (12 atoms, 192 k-points, light settings) to 39 s (12 atoms, 192 k-points, spin-polarised, light settings) on 4 vCPUs, summing to 9.0 min.", "r²SCAN single point, 22 runs (spin-polarised): from 12 s (24 atoms, 96 k-points, light settings) to 37 s (24 atoms, 270 k-points) on 16 vCPUs (AMD EPYC), summing to 8.2 min.", "r²SCAN relaxation, 10 runs (spin-polarised): from 27 s (12 atoms, 240 k-points, 6 steps) to 97 s (24 atoms, 270 k-points, 6 steps) on 16 vCPUs (AMD EPYC), summing to 8.0 min.", "r²SCAN single point with band energies (24 atoms, 270 k-points, bands at 150 k-points, spin-polarised): 67 s on 16 vCPUs (AMD EPYC).", "Together these used 5.2 vCPU-hours."]}}